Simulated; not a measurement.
{"reaction": "[Fe(H₂O)₆]³⁺ + C₇H₃NO₄²⁻ ⇌ [Fe(C₇H₃NO₄)(H₂O)₃]⁺ + 3 H₂O", "what": "Binding of C₇H₃NO₄²⁻, to give Fe(III) with 1 × dipicolinate, at a net charge of +1", "ligand": {"name": "dipicolinate", "as_a_neutral_molecule": "C₇H₅NO₄", "SMILES_without_its_movable_protons,_and_with_its_donors_numbered": "[n:1]1c(C([O-:4])=[O:5])cccc1C([O-:2])=[O:3]"}, "about": "An equilibrium in water at 25 °C and infinite dilution, of the sort that decides what wet etches, cleans and polishes dissolve and keep in solution. A complex here has one central atom, and is given in its lowest form found, with whatever number of bound waters that has. Ions and ligands are crossed to fill series, so many of these species would really precipitate, polymerise or react further, or form too slowly to be seen, and none of that is considered.", "series": ["Binding of C₇H₃NO₄²⁻, to give M(III) with 1 × dipicolinate, at a net charge of +1", "Binding of L, with a charge of −2, to give Fe(III) with 1 × L, at a net charge of +1", "Binding of C₇H₃NO₄²⁻, to give Fe(III) with n × dipicolinate, at a net charge of +3 − 2n"], "method": {"solvent": "There are two models of the water, both inside a continuum. The fuller one gives each solute 12 explicit outer waters, beyond any that are bound to its centre. The other has no outer waters. The continuum has no hydrogen bonds, and hydrates small or highly charged ions too weakly, so without outer waters a reaction that neutralises charge is often too favourable by many powers of ten.", "structures": "The learned potential OrbMol-v2, with a cheap continuum and corrections from DFT, searched the number of bound waters, the donors, the protons' places, the shape and the conformation. The lowest forms were then relaxed in B3LYP-D4 by PySCF, in C-PCM water with SMD's radii, with def2-SVP on H to F, def2-TZVP on heavier atoms (less the main groups' f functions), and diffuse functions on N, chalcogens and halogens. They were ranked by their free energy in ωB97M-V, the main method, less 8 kJ/mol for each bound water, which is our estimate of its gain from outer waters. The lowest was given outer waters, as were any close second and any likely form with one or two more bound waters, which may last only among outer ones. The lowest of those was then taken, by that method and the potential's vibrations, or by DFT's own where those were in doubt. It's used in every method. The model with no outer waters uses the form from which that cluster was begun, which needn't be its own lowest. Except under its clusters, a species is described below as it is with no outer waters.", "outer_waters": "The learned potential searched about 250 arrangements of the outer waters on that form, and B3LYP-D4 relaxed the whole of the likeliest cluster in which the solute keeps its protons and ligands. Its vibrations are from one-sided differences of DFT's forces, less the potential's estimate of their anharmonic error. A solute X has the chemical potential of X(H₂O)₁₂, less that of (H₂O)₁₂ at a twelfth of the liquid's concentration. One minimum so stands for the liquid's many arrangements. Bound waters may come off as it relaxes, which leaves more than 12 outer ones, and those further ones are subtracted at water's own chemical potential. The solute's conformation isn't searched again among the waters, so it may keep an inner hydrogen bond that they would really open. A free ligand, or an ion with only water's ligands, usually has the mean of two or three independent searches. Any CCSD(T) value with outer waters is ωB97M-V's, plus what CCSD(T) changes in the reaction without them, in which each proton is for this counted as H₃O⁺ less H₂O. There is none if a species has another form among the waters.", "free_energies": "All methods share the terms for nuclear motion: a rigid rotor with B3LYP-D4's unscaled harmonic vibrations, from differences of its forces, with Grimme's free-rotor entropy for modes under about 100 cm⁻¹. Small imaginary wavenumbers, which waters' nearly free turns often give, count as real. The terms include the spin's multiplicity and the symmetry number, which for a complex and its clusters is that of its donors on the nearest ideal polyhedron, halved if it's chiral and its ligand isn't. A linear complex has the whole molecule's, if that is larger. Other forms, conformers and orbital degeneracy aren't counted. Solutes are at 1 mol/L, and water is the pure liquid.", "stand_ins": "So it searched again, with a closed-shell element standing in for the centre, for the forms of [Fe(C₇H₃NO₄)(H₂O)₃]⁺. DFT relaxed both results with the real element, and the second was taken if it was clearly lower or a new form.", "energies": "Final energies are single points by PySCF, in the def2-TZVPD basis with density fitting, in SMD's continuum of water at 25 °C, with SMD18's radii for Br and I and at least 2 Å for each metal. Elements past Kr have def2's scalar-relativistic core potentials, and there is no other relativity, no spin–orbit coupling and no counterpoise correction. The second continuum is C-PCM, with 1.2 times the van der Waals radii (1.32 Å for H, and at least 2.4 Å for metals) and no surface tensions. The values in a vacuum are on the same structures. There most ions with two or more negative charges don't bind their last electrons, which only the basis holds in. Open shells are unrestricted. Several fillings of the centre's open shell were tried where its levels lie close.", "water": "With outer waters, a water molecule's chemical potential is the step from (H₂O)₁₂ to (H₂O)₁₃, by the means of about 16 searches of each. Without them, it's that of one molecule in the continuum, at 55.34 mol/L.", "properties": "Charges, spins and Wiberg's bond orders are of ωB97M-V's orbitals in SMD, in intrinsic atomic orbitals that are built on the free atoms' Hartree–Fock orbitals. The frontier levels are that calculation's too, where the lowest empty one is often a diffuse state, and the dipole is about the centre of mass.", "tests": "Of 464 species that were searched again with twice the starts, 13 came out over 14 kJ/mol lower with outer waters, which is 2.5 powers of ten in a constant, and 13 as much higher. The largest fall was 25 kJ/mol. Of 925 searches of outer waters on ions that had several, 1 ended over 25 kJ/mol above their middle one, or the lower of two. Such a stray is left out, but wouldn't be noticed in a complex with a ligand, which nearly always has only one. In 189 reactions with no outer waters, ωB97M-V/def2-QZVPPD was 2.9 kJ/mol from the main method on average (4.2% of their free energies' mean size). In 189 reactions with no outer waters, ωB97M-V by Psi4 was 0.9 kJ/mol from the main method on average (1.3% of their free energies' mean size).", "runs": "The runs below include those on rival forms, whose warnings needn't apply to the forms that are used."}, "doubts": ["Some of these results are doubtful; see the notes after them."], "results": [{"model": "with 12 outer waters", "equation": "[Fe(H₂O)₆]³⁺ + C₇H₃NO₄²⁻ ⇌ [Fe(C₇H₃NO₄)(H₂O)₃]⁺ + 3 H₂O", "known_error": "Against 553 binding constants that were measured, or follow from measured constants, ωB97M-V's values with 12 outer waters were 2.5 powers of ten off on average (50% of their mean size), with a mean error of +1.8. The other methods' average misses were: PBE0-D3(BJ) 3.3, r²SCAN-D4 2.9, CCSD(T) 2.5 (on 131). Between like-charged cases that differ only in the ion or the ligand, the 2741 changes were off by 67% of their measured mean size, and 92% of the 1754 of a power of ten or more had the right sign. Within one oxidation state, the 2708 changes were off by 67% of their measured mean size, and 92% of the 1736 of a power of ten or more had the right sign. The check of ωB97M-V, whose marks were 2 powers of ten, 50% and 85%, was missed. For the 80 with a ligand that we class, like this one, as binding by three or more donors, the mean error was +6.2, with a standard deviation of 4.0. For the 22 with this case's charges, the mean error was +1.6, with a standard deviation of 1.7. For the 19 with this ion, the mean error was +2.4, with a standard deviation of 4.2. For the 3 with this ligand, the mean error was +4.0.", "scatter": "Independent searches of one solute's outer waters scatter by about 6 kJ/mol, which here is a standard deviation of about 1.3 in the value.", "log₁₀ K of binding": {"ωB97M-V": 15.2, "PBE0-D3(BJ)": 19.2, "r²SCAN-D4": 18.1}, "agreement": "The 3 methods agree in sign, and span 4.0, or 26% of ωB97M-V's value. They share the structures and the model of the water, whose errors aren't in that spread."}, {"model": "with no outer waters", "equation": "[Fe(H₂O)₆]³⁺ + C₇H₃NO₄²⁻ ⇌ [Fe(C₇H₃NO₄)(H₂O)₃]⁺ + 3 H₂O", "known_error": "Against 553 binding constants that were measured, or follow from measured constants, ωB97M-V's values with no outer waters were 9.3 powers of ten off on average (185% of their mean size), with a mean error of +9.3. The other methods' average misses were: PBE0-D3(BJ) 10.0, r²SCAN-D4 10.1, LC-ωPBE-D3(BJ) 10.4, CCSD(T) 9.1 (on 188). Between like-charged cases that differ only in the ion or the ligand, the 2741 changes were off by 121% of their measured mean size, and 93% of the 1754 of a power of ten or more had the right sign. Within one oxidation state, the 2708 changes were off by 120% of their measured mean size, and 93% of the 1736 of a power of ten or more had the right sign. The check of ωB97M-V, whose marks were 2 powers of ten, 50% and 85%, was missed. For the 80 with a ligand that we class, like this one, as binding by three or more donors, the mean error was +16.8, with a standard deviation of 9.9. For the 22 with this case's charges, the mean error was +14.4, with a standard deviation of 6.3. For the 19 with this ion, the mean error was +18.2, with a standard deviation of 9.7. For the 3 with this ligand, the mean error was +11.6.", "log₁₀ K of binding": {"ωB97M-V": 32.7, "PBE0-D3(BJ)": 34.7, "r²SCAN-D4": 35.3, "LC-ωPBE-D3(BJ)": 35.2}, "agreement": "The 4 methods agree in sign, and span 2.6, or 8% of ωB97M-V's value. They share the structures and the model of the water, whose errors aren't in that spread.", "in_another_continuum": {"ωB97M-V in C-PCM": 46.9}}], "free_energy's_parts_kJ_per_mol": {"ωB97M-V energy in a vacuum": -2432.7, "ωB97M-V SMD solvation": 2284.0, "B3LYP-D4 nuclear motion, with spin and symmetry": -37.8, "total with no outer waters": -186.5, "ωB97M-V change to the model with outer waters": 100.0, "total with 12 outer waters": -86.6}, "species": [{"species": "[Fe(H₂O)₆]³⁺", "spin": "sextet", "spins_tried": ["sextet"], "ωB97M-V_⟨S²⟩": 8.754, "coordination_number": 6, "shape": "octahedral", "bonds_to_the_centre": [{"donor": "H₂O", "B3LYP-D4_lengths_Å": [2.031, 2.032, 2.033, 2.034, 2.035, 2.036], "ωB97M-V_bond_orders": [0.27, 0.26, 0.27, 0.27, 0.27, 0.27]}], "ωB97M-V_charges_e": {"Fe": 2.03, "H₂O, on average": 0.16}, "ωB97M-V_spin_on_the_centre": 4.42, "most_positive_proton": {"on": "O", "ωB97M-V_charge_e": 0.46, "B3LYP-D4_bond_length_Å": 0.974}, "ωB97M-V_levels_eV": {"highest filled": -12.939, "lowest empty": -2.692}, "ωB97M-V_dipole_D": 3.85, "ωB97M-V_SMD_solvation_energy_kJ_per_mol": -1959.8, "B3LYP-D4_zero_point_energy_kJ_per_mol": 389.2, "symmetry_number": 24, "searched": {"relaxations by the learned potential": 264, "constitutions ranked by DFT": 7, "forms that DFT began to relax": 4}, "its_clusters_with_outer_waters": [{"hydrogen_bonds_given_to_the_outer_waters": 12, "hydrogen_bonds_taken_from_them": 2, "ωB97M-V_charge_on_them_e": 1.03, "B3LYP-D4_bonds_to_the_centre_Å": {"H₂O": [2.023, 2.024, 2.038, 2.044, 2.055, 2.057]}, "ωB97M-V_chemical_potential_less_that_with_no_outer_waters_kJ_per_mol": -102.1}, {"hydrogen_bonds_given_to_the_outer_waters": 12, "hydrogen_bonds_taken_from_them": 1, "ωB97M-V_charge_on_them_e": 1.04, "B3LYP-D4_bonds_to_the_centre_Å": {"H₂O": [2.01, 2.022, 2.025, 2.03, 2.066, 2.083]}, "ωB97M-V_chemical_potential_less_that_with_no_outer_waters_kJ_per_mol": -101.3}, {"hydrogen_bonds_given_to_the_outer_waters": 12, "hydrogen_bonds_taken_from_them": 1, "ωB97M-V_charge_on_them_e": 1.06, "B3LYP-D4_bonds_to_the_centre_Å": {"H₂O": [2.021, 2.022, 2.025, 2.046, 2.066, 2.074]}, "ωB97M-V_chemical_potential_less_that_with_no_outer_waters_kJ_per_mol": -102.6}]}, {"species": "C₇H₃NO₄²⁻", "spin": "singlet", "ωB97M-V_most_negative_donor's_charge_e": -0.77, "ωB97M-V_levels_eV": {"highest filled": -9.342, "lowest empty": 0.897}, "ωB97M-V_dipole_D": 13.99, "ωB97M-V_SMD_solvation_energy_kJ_per_mol": -827.9, "B3LYP-D4_zero_point_energy_kJ_per_mol": 243.1, "symmetry_number": 2, "searched": {"relaxations by the learned potential": 220, "constitutions ranked by DFT": 1, "forms that DFT began to relax": 4}, "its_clusters_with_outer_waters": [{"hydrogen_bonds_given_to_the_outer_waters": 0, "hydrogen_bonds_taken_from_them": 9, "ωB97M-V_charge_on_them_e": -0.62, "ωB97M-V_chemical_potential_less_that_with_no_outer_waters_kJ_per_mol": -27.3}, {"hydrogen_bonds_given_to_the_outer_waters": 0, "hydrogen_bonds_taken_from_them": 9, "ωB97M-V_charge_on_them_e": -0.6, "ωB97M-V_chemical_potential_less_that_with_no_outer_waters_kJ_per_mol": -18.4}, {"hydrogen_bonds_given_to_the_outer_waters": 0, "hydrogen_bonds_taken_from_them": 10, "ωB97M-V_charge_on_them_e": -0.66, "ωB97M-V_chemical_potential_less_that_with_no_outer_waters_kJ_per_mol": -28.1}]}, {"species": "[Fe(C₇H₃NO₄)(H₂O)₃]⁺", "spin": "sextet", "spins_tried": ["sextet"], "ωB97M-V_⟨S²⟩": 8.755, "coordination_number": 6, "shape": "distorted octahedral", "opposite_each_other": ["H₂O and H₂O", "H₂O and ring N of C₇H₃NO₄", "carboxyl O of C₇H₃NO₄ and carboxyl O of C₇H₃NO₄"], "bonds_to_the_centre": [{"donor": "carboxyl O of C₇H₃NO₄", "B3LYP-D4_lengths_Å": [1.999, 2.0], "ωB97M-V_bond_orders": [0.36, 0.36]}, {"donor": "ring N of C₇H₃NO₄", "B3LYP-D4_lengths_Å": [2.068], "ωB97M-V_bond_orders": [0.28]}, {"donor": "H₂O", "B3LYP-D4_lengths_Å": [2.067, 2.08, 2.082], "ωB97M-V_bond_orders": [0.22, 0.23, 0.22]}], "ωB97M-V_charges_e": {"Fe": 1.92, "C₇H₃NO₄": -1.32, "H₂O, on average": 0.13}, "ωB97M-V_spin_on_the_centre": 4.32, "most_positive_proton": {"on": "O", "ωB97M-V_charge_e": 0.452, "B3LYP-D4_bond_length_Å": 0.973}, "ωB97M-V_levels_eV": {"highest filled": -10.401, "lowest empty": -1.81}, "ωB97M-V_dipole_D": 11.73, "ωB97M-V_SMD_solvation_energy_kJ_per_mol": -411.4, "B3LYP-D4_zero_point_energy_kJ_per_mol": 446.8, "symmetry_number": 2, "searched": {"relaxations by the learned potential": 792, "constitutions ranked by DFT": 93, "forms that DFT began to relax": 19}, "other_forms": [{"form": "[Fe(C₇H₃NO₄)(H₂O)₄]⁺", "spin": "sextet", "shape": "pentagonal bipyramidal", "donors": {"ring N of C₇H₃NO₄": 1, "carboxyl O of C₇H₃NO₄": 2, "H₂O": 4}, "free_energy_above_it_with_no_outer_waters_kJ_per_mol": {"ωB97M-V": 9.9, "PBE0-D3(BJ)": 15.6, "r²SCAN-D4": 8.4, "LC-ωPBE-D3(BJ)": 18.6}}], "B3LYP-D4_harmonic_wavenumbers_cm⁻¹": "51i 55 65 81 83 119 126 140 165 172 184 193 197 204 240 259 293 296 306 320 353 395 416 425 435 439 443 486 556 597 620 635 646 687 696 742 777 813 819 874 931 972 1049 1052 1085 1151 1195 1199 1275 1348 1405 1460 1508 1569 1572 1575 1646 1647 1689 1705 3215 3231 3234 3722 3723 3729 3802 3802 3810", "B3LYP-D4_atoms_Å": "Fe 0.000 0.000 0.000; N 1.235 -1.122 -1.221; C 0.703 -2.150 -1.874; C -0.776 -2.294 -1.582; O -1.222 -1.390 -0.756; O -1.457 -3.180 -2.085; C 1.501 -2.940 -2.701; C 2.858 -2.606 -2.811; C 3.386 -1.514 -2.108; C 2.517 -0.779 -1.302; C 2.829 0.428 -0.443; O 1.786 0.879 0.198; O 3.954 0.908 -0.374; H 1.074 -3.786 -3.240; H 3.511 -3.203 -3.451; H 4.439 -1.240 -2.183; O -0.542 1.315 -1.518; O 0.357 -1.197 1.665; O -1.219 1.125 1.233; H -1.435 2.044 0.997; H -0.247 2.239 -1.445; H -0.402 -1.676 2.041; H -1.481 1.339 -1.771; H 0.840 -0.805 2.413; H -1.089 1.094 2.196", "forms_compared_with_outer_waters": {"about": "Each is from its own search, and as DFT left it. Their free energies are by ωB97M-V and the learned potential's vibrations, and are unsure by about 10 kJ/mol. ", "forms": [{"form": "[Fe(C₇H₃NO₄)(H₂O)₃]⁺", "spin": "sextet", "shape": "octahedral", "donors": {"ring N of C₇H₃NO₄": 1, "carboxyl O of C₇H₃NO₄": 2, "H₂O": 3}, "free_energy_kJ_per_mol": 0}, {"form": "[Fe(C₇H₃NO₄)(H₂O)₄]⁺", "spin": "sextet", "shape": "pentagonal bipyramidal", "donors": {"ring N of C₇H₃NO₄": 1, "carboxyl O of C₇H₃NO₄": 2, "H₂O": 4}, "free_energy_kJ_per_mol": 9}]}, "its_clusters_with_outer_waters": [{"hydrogen_bonds_given_to_the_outer_waters": 6, "hydrogen_bonds_taken_from_them": 4, "ωB97M-V_charge_on_them_e": 0.38, "B3LYP-D4_bonds_to_the_centre_Å": {"carboxyl O of C₇H₃NO₄": [2.043, 2.049], "ring N of C₇H₃NO₄": [2.093], "H₂O": [2.028, 2.034, 2.045]}, "ωB97M-V_chemical_potential_less_that_with_no_outer_waters_kJ_per_mol": -53.7}], "the_first_cluster's_B3LYP-D4_atoms_Å": "Fe 0.000 0.000 0.000; N 1.601 -1.055 -0.839; C 1.330 -2.087 -1.630; C -0.157 -2.316 -1.787; O -0.880 -1.476 -1.104; O -0.606 -3.212 -2.495; C 2.365 -2.829 -2.199; C 3.681 -2.453 -1.900; C 3.934 -1.370 -1.048; C 2.839 -0.682 -0.529; C 2.855 0.491 0.420; O 1.675 0.956 0.691; O 3.902 0.931 0.897; H 2.146 -3.674 -2.852; H 4.515 -3.013 -2.328; H 4.950 -1.068 -0.793; O -0.147 1.260 -1.590; O 0.027 -1.191 1.642; O -1.473 1.087 0.911; H -1.711 1.984 0.531; H 0.123 2.212 -1.429; H -0.829 -1.668 1.863; H -1.051 1.292 -2.029; H 0.382 -0.760 2.483; H -1.418 1.218 1.904; O 1.593 3.618 1.366; H 1.689 2.643 1.258; H 2.471 3.948 1.605; O 0.396 3.804 -1.104; H 0.799 4.372 -1.804; H 0.949 3.888 -0.292; O -3.485 -1.048 -1.775; H -2.569 -1.364 -1.585; H -3.890 -1.719 -2.344; O -2.269 -2.427 2.069; H -2.924 -1.781 1.696; H -2.510 -2.528 3.003; O -1.280 1.710 3.480; H -1.136 2.679 3.287; H -2.078 1.655 4.028; O -2.007 3.553 0.100; H -1.237 3.787 -0.475; H -2.807 3.771 -0.400; O -2.540 1.346 -2.718; H -3.050 2.061 -2.307; H -2.992 0.513 -2.436; O 0.860 0.008 3.827; H 0.147 0.686 3.839; H 1.701 0.515 3.727; O -0.816 4.202 2.601; H 0.094 4.062 2.249; H -1.376 4.136 1.800; O 1.530 5.348 -3.065; H 1.606 4.873 -3.908; H 1.021 6.146 -3.280; O -3.839 -0.508 0.932; H -3.097 0.130 0.931; H -3.908 -0.766 -0.014; O 3.228 1.473 3.599; H 3.522 1.408 2.666; H 2.987 2.405 3.714"}], "notes_on_the_results": {"doubts": ["C₇H₃NO₄²⁻: In a cluster with outer waters: It has an imaginary wavenumber of 101i cm⁻¹, which was counted as real, so it may not be a minimum.", "[Fe(C₇H₃NO₄)(H₂O)₃]⁺: In a cluster with outer waters: It has an imaginary wavenumber of 179i cm⁻¹, which was counted as real, so it may not be a minimum."]}, "run_times": ["a search by a learned potential (OrbMol-v2, with a cheap continuum), with single points by B3LYP-D4 in C-PCM water in PySCF, 2 runs (3 to 22 atoms): 18 to 140 s each on 8 vCPUs (AMD EPYC, Intel Xeon).", "relaxation of the likeliest forms by B3LYP-D4 in C-PCM water, in PySCF, 2 runs (15 to 22 atoms): 333 to 554 s each on 8 vCPUs (AMD EPYC).", "a search by a learned potential (OrbMol-v2, with a cheap continuum), with single points and forces by B3LYP-D4 in C-PCM water in PySCF (22 atoms): 166 s on 8 vCPUs (AMD EPYC).", "relaxation of the likeliest forms by B3LYP-D4 in C-PCM water, in PySCF (3 atoms): 17 s on 4 vCPUs (AMD EPYC).", "vibrations by B3LYP-D4 in C-PCM water, in PySCF (3 atoms): 5 s on 4 vCPUs (AMD EPYC).", "def2-TZVPD single points in PySCF, in four functionals in SMD water, and in ωB97M-V also in C-PCM and a vacuum, 6 runs (3 to 22 atoms): 11 to 854 s each on 4 vCPUs (AMD EPYC).", "vibrations by B3LYP-D4 in C-PCM water, in PySCF, 3 runs (15 to 25 atoms): 166 to 1,572 s each on 16 vCPUs (AMD EPYC, Intel Xeon).", "a search of outer waters by a learned potential (OrbMol-v2, with a cheap continuum), 8 runs (51 to 64 atoms): 582 to 1,567 s each on 32 vCPUs (AMD EPYC, Intel Xeon).", "relaxation with outer waters by B3LYP-D4 in C-PCM water, in PySCF, 6 runs (51 to 55 atoms): 709 to 1,567 s each on 16 vCPUs (AMD EPYC, Intel Xeon).", "vibrations with outer waters by B3LYP-D4 in C-PCM water, in PySCF, 20 runs (51 to 61 atoms): 1,480 to 4,253 s each on 32 vCPUs (AMD EPYC, Intel Xeon).", "def2-TZVPD single points in PySCF, in three functionals in SMD water, 3 runs (55 atoms): 1,292 to 1,897 s each on 16 vCPUs (AMD EPYC).", "a search by a learned potential (OrbMol-v2, with a cheap continuum), with single points by B3LYP-D4 in C-PCM water in PySCF (15 atoms): 181 s on 16 vCPUs (AMD EPYC).", "def2-TZVPD single points in PySCF, in three functionals in SMD water, 5 runs (51 to 64 atoms): 611 to 2,140 s each on 32 vCPUs (AMD EPYC).", "a search by a learned potential (OrbMol-v2, with a cheap continuum), with single points and forces by B3LYP-D4 in C-PCM water in PySCF, 2 runs (31 atoms): 2,195 to 3,056 s each on 16 vCPUs (AMD EPYC).", "relaxation of the likeliest forms by B3LYP-D4 in C-PCM water, in PySCF, 3 runs (28 to 31 atoms): 329 to 1,621 s each on 16 vCPUs (AMD EPYC, Intel Xeon).", "a search by a learned potential (OrbMol-v2, with a cheap continuum and a closed-shell stand-in for the centre), with single points and forces by B3LYP-D4 in C-PCM water in PySCF (31 atoms): 3,287 s on 16 vCPUs (AMD EPYC).", "def2-TZVPD single points in PySCF, in four functionals in SMD water, and in ωB97M-V also in C-PCM and a vacuum, 5 runs (25 to 28 atoms): 1,305 to 2,283 s each on 8 vCPUs (AMD EPYC, Intel Xeon).", "vibrations by B3LYP-D4 in C-PCM water, in PySCF (28 atoms): 1,203 s on 32 vCPUs (AMD EPYC).", "relaxation with outer waters by B3LYP-D4 in C-PCM water, in PySCF, 2 runs (61 to 64 atoms): 1,460 to 1,519 s each on 32 vCPUs (AMD EPYC)."]}